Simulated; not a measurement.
{"formula": "AgGeSbO5", "space_group": "C2/c", "property": "point defect", "of": {"defect": "Ag vacancy"}, "method": {"name": "r²SCAN supercell at one k-point, searched from several starting structures in PBEsol, corrected for its size, and set against HSE06's band edges", "program": "VASP 6.6.1, with our DFT code for the band edges and the permittivity, and pydefect 0.10.1 for the correction", "known_error": "This sort of defect wasn't checked systematically, but donors' levels deeper than 0.1 eV were 0.4 eV from measured ones on average, and anion vacancies' 0.6 eV, and localised holes were up to 0.8 eV too deep; formation energies were 0.5 eV off for Schottky and Frenkel pairs, nearly all in halides, and a like calculation of neutral oxygen vacancies was 0.8 eV off."}, "notes": ["Charges from +1 to −1 were calculated, in a supercell of 80 atoms whose images lie 10.3 Å apart. There, at one mean-value k-point, away from Γ, VASP relaxed six defect structures with PBEsol, and then, with r²SCAN, the best at each charge that the defect held. A relaxation stops, often at its first step in the second functional, once it is predicted to gain under 4 meV more in the first or 8 meV in the second, and that gain is counted. One that runs out of steps may have up to 50 meV left. The size correction (after Kumagai and Oba) uses a static permittivity of 9.2 to 12.0 by axis.", "The remaining notes are on the crystal's structure and ground state.", "r²SCAN puts Cu's and Ag's filled d levels too high, so such a compound's gap is typically 0.8 to 1.5 eV too narrow, and can close."], "caution": "Some of these results are doubtful; see the notes after them.", "values": {"host_band_gap_eV": 2.1, "stable_charges": [0, -1], "further_charges_may_be_stable": true, "transition_levels": [{"charges": "0/-1", "above_valence_band_eV": 1.04, "below_conduction_band_eV": 1.06, "kind": "hole localised at the defect"}], "formation_energy_with_fermi_level_at_valence_band_top_eV": {"0": 0.81, "-1": 1.86}, "formation_energy_with_fermi_level_in_mid_gap_eV": 0.81, "growth_for_these_energies": {"favours_the_defect": "most", "chemical_potentials_from_elements_at_0_K_eV": {"Ag": -0.12}, "in_equilibrium_with": ["the phases into which the crystal would decompose, in its place", "O₂ gas at 1000 K and 1 bar", "solid AgSbO₃ from the Materials Project", "solid AgSb₅O₁₃ (structure by analogy)"]}, "opposite_growth": {"chemical_potentials_from_elements_at_0_K_eV": {"Ag": 0.0}, "in_equilibrium_with": ["the phases into which the crystal would decompose, in its place", "elemental Ag"], "adds_to_formation_energy_eV": 0.12}, "unpaired_electrons": {"0": 1, "-1": 0}, "capture_of_a_carrier": {"charge_before": 0, "captures": "electron", "zero_phonon_line_eV": 1.06, "relaxation_energy_eV": 0.71, "mean_phonon_energy_meV": 57, "huang_rhys_factor": 12.4, "classical_barrier_to_nonradiative_capture_eV": 0.04, "emission_peak_if_radiative_eV": null, "emission_width_at_300_K_eV": null}}, "structure": {"cell": {"a": 6.84, "b": 8.999, "c": 7.301, "beta": 115.1}, "sites": [["Ag", "4e", 0, 0.3361, 0.25], ["Ge", "4e", 0, 0.6876, 0.25], ["Sb", "4a", 0, 0, 0], ["O", "4e", 0, 0.0754, 0.25], ["O", "8f", 0.1061, 0.2003, 0.6164], ["O", "8f", 0.1964, 0.4319, 0.9195]], "relaxed_in": "r²SCAN", "starting_structure": "a calculated one from the Alexandria database"}, "ground_state": {"method": "r²SCAN", "program": "our DFT code", "energy_above_hull_meV_per_atom": 17, "magnetic_order": "none"}, "notes_on_the_results": {"notes": ["Aligned by the mean electrostatic potential, HSE06's valence-band top lies 0.96 eV below r²SCAN's, and its conduction-band bottom 0.36 eV above r²SCAN's, whose gap is 0.79 eV with the supercell's settings. These values leave out spin–orbit coupling, which narrows the ground state's gap by 0.05 eV. Unless it is said below, a deep level stays put while those edges move, so its depth changes by that edge's shift.", "At the level (0/−1) the hole is localised on a single Ag (one with 5 O neighbours). Its energy is taken from the orbital that it empties, in the distorted cell with that orbital filled, since r²SCAN would spread it out, and moves with the valence-band top from r²SCAN to HSE06. It isn't known whether the defect can turn positive, since no starting structure put a second hole into the first one's distortion.", "At a charge of −1, its 7 nearest O (at first 2.35 to 2.74 Å away) move about 0.05 Å outwards. At a charge of 0 the defect has the localised hole. 72% of its orbital is on one Ag, with 7% on one O nearby. The Ag's 5 bonds to O, of 2.35 to 2.51 Å, change by between −0.18 and +0.09 Å.", "These energies put the crystal 17 meV per atom above its competing phases of other formulas, which is within the functional's error, so it is taken as level with them, which narrows the chemical potentials' range or fixes them.", "At a charge of 0 the defect can capture an electron from the conduction-band bottom, which frees 1.06 eV. The atoms then move, by 2.6 amu^½ Å in mass-weighted distance, and give 0.71 eV to phonons, so the emission peaks at 0.36 eV. Of that relaxation, 0.25 eV is the correction for the cell's size, mostly for the ions' polarisation beyond it. The motion and its forces are only those within the cell. By the forces that set off that motion, the phonons' mean energy is 57 meV, and so the Huang–Rhys factor is 12. That makes the band 0.47 eV wide at half its height in the cold, and 0.53 eV at 300 K. The two states' parabolas cross 0.04 eV up, which is the classical barrier to capture without light. Any error in HSE06's gap passes into these energies. Stiff modes rule the phonons' mean energy, so the Huang–Rhys factor is a lower bound. By these energies so much of what the capture frees goes to phonons that it would hardly give light, so its peak and width are only for information. In our tests in GaN, this method's emission peaks were 0.15 to 0.9 eV too low.", "By this method a hole also traps itself in the perfect crystal, by 0.65 eV, so no more than the rest of its depth binds it to the defect.", "O₂ is taken as no richer than at 1000 K and 1 bar, and all else is at 0 K. With the Fermi level less than 0.25 eV below the conduction-band bottom its energy is below zero, so it would form until it had pushed the Fermi level back."]}, "run_times": {"this_property": ["Our DFT code, r²SCAN single point (16 atoms, 48 k-points): 9 s on 4 vCPUs (Intel Xeon).", "Our DFT code, HSE06 single point with band energies (16 atoms, 84 k-points, bands at 2 k-points): 87 s on 16 vCPUs (AMD EPYC).", "Our DFT code, r²SCAN single point with band energies (16 atoms, 100 k-points, bands at 4 k-points): 13 s on 4 vCPUs (Intel Xeon).", "Our DFT code, r²SCAN DFPT Γ-point phonons, permittivity and Born charges with their ground state (16 atoms, 120 k-points, further k-points of its own for the field's response): 1.9 min on 16 vCPUs (AMD EPYC).", "pydefect, finite-size charge corrections, 11 runs: 2 to 3 s each on 4 vCPUs (AMD EPYC), summing to 26 s.", "Its runs, timed or not, include those on the perfect crystal, and any on an element, but not those behind its hull of competing phases."]}}